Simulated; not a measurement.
{"formula": "HgSnBi2", "space_group": "P4/mmm", "property": "band gap", "method": {"name": "HSE06, without phonons or spin–orbit coupling", "program": "dft", "known_error": "In our tests HSE06 closed several narrow gaps, of up to 0.3 eV, and an optical one of 0.75 eV. A zero can also be false where the real crystal has a lower symmetry."}, "values": {"band_gap_eV": 0.0, "band_gap_with_spin_orbit_eV": null}, "structure": {"cell": {"a": 5.098, "c": 4.334}, "sites": [["Hg", "1a", 0, 0, 0], ["Sn", "1c", 0.5, 0.5, 0], ["Bi", "2e", 0, 0.5, 0.5]], "relaxed_in": "r²SCAN+rVV10", "starting_structure": "a calculated one from the Alexandria database"}, "ground_state": {"method": "r²SCAN+rVV10", "program": "dft", "energy_above_hull_meV_per_atom": 180, "band_gap_eV": 0.0, "band_gap_with_spin_orbit_eV": 0.0, "magnetic_order": "none"}, "notes_on_the_results": {"notes": ["HSE06 with spin–orbit coupling wasn't run, since so plain a metal would have no gap with it either."]}, "run_times": {"this_property": ["HSE06 single point with band energies (4 atoms, 128 k-points, bands at 9 k-points): 12 s on 16 vCPUs (Intel Xeon)."]}}